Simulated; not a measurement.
{"formula": "Mg3Se2S", "space_group": "Cc", "property": "point defect", "of": {"defect": "Se vacancy", "site": ["Se", "4a", 0.3811, 0.0839, 0.1337]}, "method": {"name": "r²SCAN+rVV10 supercell at one k-point, searched from several starting structures in PBEsol, corrected for its size, and set against HSE06's band edges", "program": "VASP 6.6.1, with our DFT code for the band edges and the permittivity, and pydefect 0.10.1 for the correction", "known_error": "Seven anion vacancies' levels were 0.6 eV from measured ones on average; formation energies were 0.5 eV off for Schottky and Frenkel pairs, nearly all in halides, and a like calculation of neutral oxygen vacancies was 0.8 eV off."}, "notes": ["The remaining notes are on the crystal's structure and ground state.", "The gap in r²SCAN+rVV10 is typically 20 to 30% too narrow, by our tests."], "caution": "Some of these results are doubtful; see the notes after them.", "values": {"host_band_gap_eV": 3.85, "stable_charges": [2, 1, 0, -1], "transition_levels": [{"charges": "+2/+1", "above_valence_band_eV": 1.98, "below_conduction_band_eV": 1.87}, {"charges": "+1/0", "above_valence_band_eV": 2.04, "below_conduction_band_eV": 1.81}, {"charges": "0/-1", "above_valence_band_eV": 3.82, "below_conduction_band_eV": 0.03}], "formation_energy_with_fermi_level_at_valence_band_top_eV": {"+2": -2.39, "+1": -0.41, "0": 1.63, "-1": 5.45, "-2": 9.99}, "formation_energy_with_fermi_level_in_mid_gap_eV": 1.46, "growth_for_these_energies": {"favours_the_defect": "most", "chemical_potentials_from_elements_at_0_K_eV": {"Se": -2.95}, "in_equilibrium_with": ["the phases into which the crystal would decompose, in its place", "elemental Mg", "solid MgSe from the Materials Project"]}, "opposite_growth": {"chemical_potentials_from_elements_at_0_K_eV": {"Se": -0.07}, "in_equilibrium_with": ["the phases into which the crystal would decompose, in its place", "solid MgSe from the Materials Project", "solid MgSe₂ from the Materials Project"], "adds_to_formation_energy_eV": 2.88}, "unpaired_electrons": {"+2": 0, "+1": 1, "0": 0, "-1": 1}, "capture_of_a_carrier": {"charge_before": 1, "captures": "hole", "zero_phonon_line_eV": 1.98, "relaxation_energy_eV": 1.24, "mean_phonon_energy_meV": 23, "huang_rhys_factor": 53.0, "classical_barrier_to_nonradiative_capture_eV": 0.11, "emission_peak_if_radiative_eV": 0.73, "emission_width_at_300_K_eV": 0.62}}, "structure": {"cell": {"a": 7.143, "b": 12.379, "c": 7.138, "beta": 109.4}, "sites": [["Mg", "4a", 0, 0.0774, 0], ["Mg", "4a", 0.0032, 0.2436, 0.5133], ["Mg", "4a", 0.0176, 0.4162, 0.0138], ["Se", "4a", 0.3811, 0.0839, 0.1337], ["Se", "4a", 0.3824, 0.2525, 0.6336], ["S", "4a", 0.3818, 0.4186, 0.1342]], "relaxed_in": "r²SCAN+rVV10", "starting_structure": "a calculated one from the Alexandria database"}, "ground_state": {"method": "r²SCAN+rVV10", "program": "our DFT code", "energy_above_hull_meV_per_atom": 39, "magnetic_order": "none"}, "notes_on_the_results": {"notes": ["Charges from +2 to −2 were calculated, in a supercell of 48 atoms whose images lie 10.9 Å apart. There, at one mean-value k-point, away from Γ, VASP relaxed 14 defect structures with PBEsol, and then, with r²SCAN+rVV10, the best at each charge that the defect held. A relaxation stops, often at its first step in the second functional, once it is predicted to gain under 4 meV more in the first or 8 meV in the second, and that gain is counted. One that runs out of steps may have up to 50 meV left. The size correction (after Kumagai and Oba) uses a static permittivity of 6.5. Of two sites it is on the one that is lowest at a charge of +2, by 0.02 eV in PBEsol. Its other charges were started only there, and on another site its levels may differ.", "Aligned by the mean electrostatic potential, HSE06's valence-band top lies 0.36 eV below r²SCAN+rVV10's, and its conduction-band bottom 0.03 eV above r²SCAN+rVV10's, whose gap is 3.46 eV with the supercell's settings. Unless it is said below, a deep level stays put while those edges move, so its depth changes by that edge's shift.", "At a charge of +2, its 4 nearest Mg (at first 2.56 Å away) move about 0.6 Å outwards. At a charge of +1, with one unpaired electron, its 4 nearest Mg (at first 2.56 Å away) move about 0.1 Å outwards. At a charge of 0, its 4 nearest Mg (at first 2.56 Å away) move about 0.3 Å inwards. At a charge of −1, with one unpaired electron and 51% of the atoms' spin on four Mg, its 4 nearest Mg (at first 2.56 Å away) move about 0.4 Å inwards.", "These energies put the crystal 39 meV per atom above its competing phases of other formulas, so it is taken as level with them, which narrows the chemical potentials' range or fixes them.", "At a charge of +1 the defect can capture a hole from the valence-band top, which frees 1.98 eV. The atoms then move, by 5.6 amu^½ Å in mass-weighted distance, and give 1.24 eV to phonons, so the emission peaks at 0.73 eV. Of that relaxation, 0.24 eV is the correction for the cell's size, mostly for the ions' polarisation beyond it. The motion and its forces are only those within the cell. By the forces that set off that motion, the phonons' mean energy is 23 meV, and so the Huang–Rhys factor is 53. That makes the band 0.40 eV wide at half its height in the cold, and 0.62 eV at 300 K. The two states' parabolas cross 0.11 eV up, which is the classical barrier to capture without light. Any error in HSE06's gap passes into these energies. Stiff modes rule the phonons' mean energy, so the Huang–Rhys factor is a lower bound. The hole is taken from its band's edge, though by this method it first traps itself in this crystal, by perhaps 0.17 eV, which would lower the zero-phonon line by as much. In our tests in GaN, this method's emission peaks were 0.15 to 0.9 eV too low.", "With the Fermi level less than 1.19 eV above the valence-band top its energy is below zero, so it would form until it had pushed the Fermi level back.", "The level (0/−1) lies so near the conduction-band bottom that the charge −1 may not be stable. The charge +1 is stable by only 0.03 eV, which is within this method's error, so it may not be stable at all. HSE06 often makes so wide a gap too narrow, by a few tenths of an eV or, in the widest, by over 2 eV, so levels may lie further from one edge or both than is given, and one just inside the true gap may be missed. The edges' error also passes into the formation energies of charged states, and of those with a shallow or localised carrier."]}, "run_times": {"this_property": ["Our DFT code, r²SCAN single point (12 atoms, 36 k-points): 11 s on 4 vCPUs (Intel Xeon Platinum 8488C).", "Our DFT code, r²SCAN single point (12 atoms, 135 k-points): 3 s on one H100 GPU.", "Our DFT code, r²SCAN single point with band energies, 3 runs (12 atoms): from 11 s (36 k-points, bands at 13 k-points) to 34 s (36 k-points, bands at 78 k-points) on 4 vCPUs, summing to 62 s.", "Our DFT code, HSE06 single point with band energies (12 atoms, 3×3×3 k-mesh, bands at 3 k-points): 65 s on 16 vCPUs (AMD EPYC).", "Our DFT code, r²SCAN DFPT Γ-point phonons, permittivity and Born charges with their ground state (12 atoms, 36 k-points, further k-points of its own for the field's response): 52 s on 16 vCPUs (AMD EPYC).", "pydefect, finite-size charge corrections, 17 runs: 2 to 3 s each on 4 vCPUs, summing to 36 s.", "Its runs, timed or not, include those on the perfect crystal, and any on an element, but not those behind its hull of competing phases."]}}